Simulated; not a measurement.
{"formula": "LaBi3Se6", "space_group": "P2_1/m", "property": "point defect", "of": {"defect": "Se vacancy", "site": ["Se", "2e", 0.5723, 0.25, 0.3958]}, "method": {"name": "r²SCAN+rVV10 supercell at one k-point, searched from several starting structures in PBEsol, corrected for its size, and set against HSE06's band edges", "program": "VASP 6.6.1, with our DFT code for the band edges and the permittivity, and pydefect 0.10.1 for the correction", "known_error": "Seven anion vacancies' levels were 0.6 eV from measured ones on average; formation energies were 0.5 eV off for Schottky and Frenkel pairs, nearly all in halides, and a like calculation of neutral oxygen vacancies was 0.8 eV off."}, "notes": ["Only the nearest neighbours are listed, so longer bonds may be left out.", "The remaining notes are on the crystal's structure and ground state.", "Without spin–orbit coupling, the gap in r²SCAN+rVV10 of a compound of Pb, Bi or Po can be far wider than the real one, as it is in PbTe and Bi₂Te₃.", "With spin–orbit coupling a gap in r²SCAN+rVV10 is usually too narrow, so it needn't be nearer the real one than the gap without."], "caution": "Some of these results are doubtful; see the notes after them.", "structure": {"cell": {"a": 12.213, "b": 4.164, "c": 12.117, "beta": 108.36}, "sites": [["La", "2e", 0.1918, 0.25, 0.0419], ["Bi", "2e", 0.3385, 0.25, 0.4434], ["Bi", "2e", 0.5978, 0.25, 0.1505], ["Bi", "2e", 0.9711, 0.25, 0.6905], ["Se", "2e", 0.1193, 0.25, 0.4758], ["Se", "2e", 0.2439, 0.25, 0.8015], ["Se", "2e", 0.5723, 0.25, 0.3958], ["Se", "2e", 0.6065, 0.25, 0.9229], ["Se", "2e", 0.7701, 0.25, 0.7508], ["Se", "2e", 0.9669, 0.25, 0.1111]], "relaxed_in": "r²SCAN+rVV10", "starting_structure": "a calculated one from the Alexandria database"}, "values": {"host_band_gap_eV": 1.57, "stable_charges": [2, 0, -2], "further_charges_may_be_stable": true, "transition_levels": [{"charges": "+2/0", "above_valence_band_eV": 0.61, "below_conduction_band_eV": 0.96}, {"charges": "0/-2", "above_valence_band_eV": 1.2, "below_conduction_band_eV": 0.38}], "formation_energy_with_fermi_level_at_valence_band_top_eV": {"+2": 0.04, "+1": 0.75, "0": 1.26, "-1": 2.84, "-2": 3.66}, "formation_energy_with_fermi_level_in_mid_gap_eV": 1.26, "growth_for_these_energies": {"favours_the_defect": "most", "chemical_potentials_from_elements_at_0_K_eV": {"Se": -0.73}, "in_equilibrium_with": ["elemental Bi", "solid Bi₂Se₃ from the Materials Project"]}, "opposite_growth": {"chemical_potentials_from_elements_at_0_K_eV": {"Se": -0.52}, "in_equilibrium_with": ["solid La₂Se₃ (structure by analogy)", "solid La₁₀Se₁₉ from the Materials Project"], "adds_to_formation_energy_eV": 0.22}, "capture_of_a_carrier": {"charge_before": -2, "captures": "hole", "zero_phonon_line_eV": 0.82, "relaxation_energy_eV": 0.32, "mean_phonon_energy_meV": 12, "huang_rhys_factor": null, "classical_barrier_to_nonradiative_capture_eV": 0.2, "emission_peak_if_radiative_eV": 0.5, "emission_width_at_300_K_eV": 0.3}}, "ground_state": {"method": "r²SCAN+rVV10", "program": "our DFT code", "energy_above_hull_meV_per_atom": 3, "magnetic_order": "none"}, "notes_on_the_results": {"notes": ["Charges from +2 to −2 were calculated, in a supercell of 60 atoms whose images lie 12.1 Å apart. There, at one mean-value k-point, away from Γ, VASP relaxed 15 defect structures with PBEsol, and then, with r²SCAN+rVV10, the best at each charge that the defect held. A relaxation stops, often at its first step in the second functional, once it is predicted to gain under 4 meV more in the first or 8 meV in the second, and that gain is counted. One that runs out of steps may have up to 50 meV left. The size correction (after Kumagai and Oba) uses a static permittivity of 24 to 43 by axis. Of three sites it is on the one that is lowest at a charge of +2, by 0.12 and 0.21 eV in PBEsol. Its other charges were started only there, and on another site its levels may differ. Of the six sites that Se has, only three were calculated.", "Aligned by the mean electrostatic potential, HSE06's valence-band top lies 0.18 eV below r²SCAN+rVV10's, and its conduction-band bottom 0.10 eV above r²SCAN+rVV10's, whose gap is 1.29 eV with the supercell's settings. These values leave out spin–orbit coupling, which narrows the ground state's gap by 0.72 eV. Unless it is said below, a deep level stays put while those edges move, so its depth changes by that edge's shift.", "The level (+2/0) takes more than one electron at once (negative U), and there the charge +1 lies 0.10 eV higher. The level (0/−2) takes more than one electron at once (negative U), and there the charge −1 lies 0.38 eV higher.", "At a charge of +2, its 4 nearest Bi (at first 2.83 to 3.09 Å away) move by up to 0.3 Å outwards. At a charge of 0, its 4 nearest Bi (at first 2.83 to 3.09 Å away) move by 0.1 to 0.3 Å inwards. At a charge of −2, one Bi atom nearby moves 1.3 Å towards the site, and then has 3 Se at 2.94 to 3.33 Å and 2 Bi at 3.20 to 3.59 Å.", "These energies put the crystal 3 meV per atom above its competing phases of other formulas, which is within the functional's error, so it is taken as level with them, which narrows the chemical potentials' range or fixes them.", "At a charge of −2 the defect can capture a hole from the valence-band top, which frees 0.82 eV. The atoms then move, by 18.1 amu^½ Å in mass-weighted distance, and give 0.32 eV to phonons, so the emission peaks at 0.50 eV. Of that relaxation, 0.09 eV is the correction for the cell's size, mostly for the ions' polarisation beyond it. The motion and its forces are only those within the cell. By the forces that set off that motion, the phonons' mean energy is 12 meV, and so the Huang–Rhys factor is 28. That makes the band 0.14 eV wide at half its height in the cold, and 0.30 eV at 300 K. The two states' parabolas cross 0.20 eV up, which is the classical barrier to capture without light. Any error in HSE06's gap passes into these energies. This capture is at the level (−1/−2), 0.82 eV above the valence-band top and 0.75 eV below the conduction-band bottom. That isn't among the levels above, since the state at a charge of −1 misses being stable by 0.38 eV where it comes nearest. In that state, with one unpaired electron and 56% of the atoms' spin on seven Bi, its 4 nearest Bi (at first 2.83 to 3.09 Å away) move by 0.1 to 0.3 Å inwards. Stiff modes rule the phonons' mean energy, and far softer ones the atoms' motion, so that Huang–Rhys factor can't be trusted. In our tests in GaN, this method's emission peaks were 0.15 to 0.9 eV too low.", "With the Fermi level at the conduction-band bottom, Bi on Se's site and a distant vacancy of Bi together cost 1.2 eV less, so there this vacancy may turn into such a pair.", "The remaining notes are on the crystal's structure and ground state.", "The ground state's band edges weren't searched for again with spin–orbit coupling, so its gap with that may be too wide."]}, "run_times": {"this_property": ["Our DFT code, r²SCAN single point (20 atoms, 18 k-points): 16 s on 4 vCPUs (AMD EPYC).", "Our DFT code, r²SCAN single point (20 atoms, 81 k-points): 19 s on 16 vCPUs (Intel Xeon).", "Our DFT code, r²SCAN single point with band energies, 2 runs (20 atoms, 18 k-points): 16 s (bands at 34 k-points) and 33 s (bands at 67 k-points) on 16 vCPUs (AMD EPYC).", "Our DFT code, r²SCAN single point with band energies, 2 runs (20 atoms): 26 s (18 k-points, bands at 11 k-points) and 33 s (36 k-points, bands at 4 k-points) on 4 vCPUs (AMD EPYC).", "Our DFT code, HSE06 single point with band energies (20 atoms, 36 k-points, bands at 4 k-points): 94 min on 32 vCPUs (AMD EPYC).", "Our DFT code, r²SCAN DFPT Γ-point phonons, permittivity and Born charges with their ground state (20 atoms, 48 k-points, further k-points of its own for the field's response): 6.4 min on 16 vCPUs (AMD EPYC).", "pydefect, finite-size charge corrections, 18 runs: 1 to 4 s each on 4 vCPUs (AMD EPYC), summing to 41 s.", "Its runs, timed or not, include those on the perfect crystal, and any on an element, but not those behind its hull of competing phases."]}}